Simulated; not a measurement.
{"formula": "Ba9PdPt3", "space_group": "P2_1/m", "property": "Bader charges", "method": {"name": "r²SCAN, with Bader's analysis of the density", "program": "our DFT code", "known_error": "In our tests on over 100 crystals, our DFT code's and VASP's mean charges of an element differed by 0.01 e in the median, and by about 0.3 e at most, in perchlorates, where our DFT code's match a calculation with all the electrons."}, "notes": ["Sites are numbered by element in the order of the structure's list, and are given only where an element's atoms differ by 0.05 e or more.", "A Bader charge is not an oxidation state: in a salt it's usually smaller, and in an alloy it also counts how the atoms share the space.", "Our own script averages the atoms' charges, and gives any maximum of the density on a bond between two like atoms of a non-metal or metalloid to those atoms.", "Electrons between the atoms, as in an electride, count as an atom's unless the density has a maximum there.", "The values leave out spin–orbit coupling."], "values": {"mean_charges_e": {"Ba": 0.84, "Pd": -1.74, "Pt": -1.95}, "charges_of_unlike_sites_e": {"Ba1": 0.72, "Ba2": 0.92, "Ba3": 0.96, "Ba4": 0.85, "Ba5": 0.98, "Ba6": 0.67, "Pt1": -2.08, "Pt2": -1.89}, "mean_basin_volumes_Å3": {"Ba": 43.6, "Pd": 48.7, "Pt": 47.7}}, "structure": {"cell": {"a": 7.827, "b": 11.667, "c": 12.858, "beta": 95.91}, "sites": [["Ba", "2e", 0.1345, 0.25, 0.9639], ["Ba", "2e", 0.2827, 0.25, 0.6305], ["Ba", "2e", 0.3879, 0.25, 0.3055], ["Ba", "4f", 0.1397, 0.5766, 0.7838], ["Ba", "4f", 0.2404, 0.5628, 0.4608], ["Ba", "4f", 0.3455, 0.5677, 0.123], ["Pd", "2e", 0.0383, 0.25, 0.4147], ["Pt", "2a", 0, 0, 0], ["Pt", "4f", 0.4503, 0.0028, 0.6686]], "relaxed_in": "r²SCAN", "starting_structure": "a calculated one from the Alexandria database"}, "ground_state": {"method": "r²SCAN", "program": "our DFT code", "energy_above_hull_meV_per_atom": 53, "magnetic_order": "none"}, "run_times": {"this_property": ["Our DFT code, r²SCAN single point with Bader charges (26 atoms, 90 k-points): 2.0 min on 16 vCPUs (Intel Xeon)."]}}